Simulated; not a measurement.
{"formula": "Mg3WN4", "space_group": "Pmn2_1", "property": "point defect", "of": {"defect": "O on N's site", "site": ["N", "2a", 0, 0.1361, 0.5978]}, "method": {"name": "HSE06 supercell at one k-point, with the atoms held where r²SCAN left them after a search in PBEsol, and corrected for its size", "program": "VASP 6.6.1, with our DFT code for the band gap and the permittivities, and pydefect 0.10.1 for the correction", "known_error": "Twenty donors' levels were 0.13 eV from measured ones on average, but the eight deeper than 0.1 eV were 0.3 off and the worst 1.2."}, "notes": ["Only the nearest neighbours are listed, so longer bonds may be left out.", "The remaining notes are on the crystal's structure and ground state.", "The gap in r²SCAN is typically 20 to 30% too narrow, by our tests."], "caution": "Some of these results are doubtful; see the notes after them.", "structure": {"cell": {"a": 6.734, "b": 5.821, "c": 5.243}, "sites": [["Mg", "2a", 0, 0.1622, 0], ["Mg", "4b", 0.2477, 0.3312, 0.4994], ["W", "2a", 0, 0.8295, 0.4911], ["N", "2a", 0, 0.1361, 0.5978], ["N", "2a", 0, 0.8271, 0.1378], ["N", "4b", 0.2308, 0.6772, 0.5986]], "relaxed_in": "r²SCAN", "starting_structure": "a calculated one from the Open Quantum Materials Database"}, "values": {"host_band_gap_eV": 4.83, "stable_charges": [1, 0, -1], "transition_levels": [{"charges": "+1/0", "above_valence_band_eV": 3.74, "below_conduction_band_eV": 1.09}, {"charges": "0/-1", "above_valence_band_eV": 3.8, "below_conduction_band_eV": 1.03}]}, "ground_state": {"method": "r²SCAN", "program": "our DFT code", "energy_above_hull_meV_per_atom": 0, "magnetic_order": "none"}, "notes_on_the_results": {"notes": ["Charges from +1 to −3 were calculated, in a supercell of 64 atoms whose images lie 10.3 Å apart. There, at one mean-value k-point, away from Γ, VASP relaxed 21 defect structures with PBEsol, and then, with r²SCAN, the best at each charge that the defect held. A relaxation stops, often at its first step in the second functional, once it is predicted to gain under 4 meV more in the first or 8 meV in the second, and that gain is counted. One that runs out of steps may have up to 50 meV left. The size correction (after Kumagai and Oba) uses a static permittivity of 8.0 to 9.9 by axis. Of three sites it is on the one that is lowest at a charge of +1, by 0.01 and 0.02 eV in PBEsol. Its other charges were started only there, and on another site its levels may differ.", "VASP then ran HSE06 on four of the defect's structures and on the perfect cell, with the atoms held. Those are the states that were stable in r²SCAN or might become so, and the hybrid hasn't tested any other charge. The valence-band top is the perfect cell's highest level, moved by r²SCAN's step from its k-point to the true top, and the gap of 4.8 eV is HSE06's by our DFT code. These values leave out spin–orbit coupling, which narrows the ground state's gap by 0.06 eV.", "As the Fermi level rises through the gap, the defect's charge goes from +1 to 0, then −1. (+1/0) lies 3.74 eV above the valence-band top and 1.09 eV below the conduction-band bottom. (0/−1) lies 3.80 eV above the valence-band top and 1.03 eV below the conduction-band bottom.", "Counting from the valence-band top, the study from r²SCAN's energies, in the same gap, has (+1/0) at 3.77 eV; (0/−1) at 3.85 eV.", "At a charge of +1, it has 1 W at 1.94 Å and 3 Mg at 2.09 to 2.15 Å, where N had 1 W at 1.87 Å and 3 Mg at 2.08 to 2.11 Å. At a charge of 0, with one unpaired electron and 80% of the atoms' spin on one W, it has 3 Mg at 2.02 to 2.07 Å and 1 W at 2.04 Å, where N had 1 W at 1.87 Å and 3 Mg at 2.08 to 2.11 Å. At a charge of −1, it has 3 Mg at 1.91 Å, where N had 1 W at 1.87 Å and 3 Mg at 2.08 to 2.11 Å (of which 1 W is now 2.82 Å away), and lies 0.4 Å off the site.", "The charge 0 is stable by only 0.03 eV, which is within this method's error, so it may not be stable at all. HSE06 often makes so wide a gap too narrow, by a few tenths of an eV or, in the widest, by over 2 eV, so levels may lie further from one edge or both than is given, and one just inside the true gap may be missed."]}, "run_times": {"this_property": ["Our DFT code, r²SCAN single point (16 atoms, 48 k-points): 9 s on 4 vCPUs (Intel Xeon 6975P-C).", "Our DFT code, HSE06 single point with band energies (16 atoms, 36 k-points, bands at 8 k-points): 68 s on 16 vCPUs (AMD EPYC).", "Our DFT code, r²SCAN single point with band energies (16 atoms, 108 k-points, bands at 4 k-points): 16 s on 4 vCPUs (Intel Xeon 6975P-C).", "Our DFT code, r²SCAN DFPT Γ-point phonons, permittivity and Born charges with their ground state (16 atoms, 48 k-points, further k-points of its own for the field's response): 95 s on 4 vCPUs (Intel Xeon Platinum 8488C).", "pydefect, finite-size charge corrections, 25 runs: 2 to 4 s each on 4 vCPUs, summing to 64 s.", "Its runs, timed or not, include those on the perfect crystal, and the semilocal search for the defect's structures."]}}